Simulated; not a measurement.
{"formula": "KIO3", "space_group": "R3m", "property": "relaxed structure and ground state", "method": {"name": "PBE", "program": "dft", "in_general": "The crystal is relaxed with density functional theory in a plane-wave PAW code, using PBE, a GGA functional, with spin. DFT starts from a learned potential's guess (PET-MAD or PET-OMat) where that lies near the starting structure, and from the starting structure too where the guess goes far. A few collinear magnetic orders are tried wherever a moment survives, and the relaxation keeps the starting symmetry unless such an order lowers it. All this is at 0 K, for perfectly ordered crystals, without zero-point energy, spin–orbit coupling, a Hubbard U or long-range dispersion forces.", "caveats": ["At room temperature the crystal is triclinic, so a measurement may be of that form and not of this one."]}, "values": {"volume_Å3_per_atom": 19.07, "density_g_per_cm3": 3.73, "formation_energy_eV_per_atom": -0.915, "band_gap_eV": 2.6, "least_direct_gap_eV": 2.6, "magnetic_order": "none"}, "structure": {"cell": {"a": 6.297, "c": 8.329}, "sites": [["K", "3a", 0, 0, 0], ["I", "3a", 0, 0, 0.5143], ["O", "9b", 0.1499, 0.8501, 0.4129]], "relaxed_in": "PBE", "starting_structure": "a calculated one from the Materials Project", "before_relaxation": {"space_group": "R3m", "cell": {"a": 6.203, "c": 7.864}, "sites": [["K", "3a", 0, 0, 0], ["I", "3a", 0, 0, 0.4985], ["O", "9b", 0.1488, 0.8512, 0.3883]]}}, "notes_on_the_results": {"notes": ["Relaxed KIO₃: space group R3m, 5 atoms in the primitive cell, 19.07 Å³ per atom, 3.73 g/cm³", "Neighbours: K has 9 O (3 at 2.91 and 6 at 3.22 Å) [3 more O at 3.81 Å]. I has 3 O at 1.84 Å [IO₃ trigonal pyramid]. O has 1 I at 1.84 Å and 3 K (1 at 2.91 and 2 at 3.22 Å).", "Formation energy: −0.915 eV per atom, from bcc K (space group Im-3m), solid I₂ (space group Cmce) and O₂ molecules.", "Magnetism: no moments survive from a start with parallel spins.", "Band gap (PBE): 2.60 eV, direct, at the zone-boundary point k = (0, 0, 1.5). Here k is in the reciprocal axes of the conventional cell."]}, "run_times": {"this_calculation": ["PBE single point (5 atoms, 108 k-points, spin-polarised): 3 s on 4 vCPUs (AMD EPYC).", "PBE relaxation, 3 runs (5 atoms): from 7 s (108 k-points, 4 steps) to 10 s (108 k-points, 11 steps) on 4 vCPUs (AMD EPYC), summing to 25 s.", "PBE single point with band energies, 2 runs (5 atoms, 108 k-points): 2 s (bands at 11 k-points) and 5 s (bands at 102 k-points) on 4 vCPUs (AMD EPYC).", "Together these used 2.3 vCPU-minutes."]}}